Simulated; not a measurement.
{"formula": "YPdSi2", "space_group": "Cmcm", "property": "Bader charges", "method": {"name": "r²SCAN, with Bader's analysis of the density", "program": "our DFT code", "known_error": "In our tests on over 100 crystals, our DFT code's and VASP's mean charges of an element differed by 0.01 e in the median, and by about 0.3 e at most, in perchlorates, where our DFT code's match a calculation with all the electrons."}, "notes": ["Sites are numbered by element in the order of the structure's list, and are given only where an element's atoms differ by 0.05 e or more.", "A Bader charge is not an oxidation state: in a salt it's usually smaller, and in an alloy it also counts how the atoms share the space.", "Our own script averages the atoms' charges, and gives any maximum of the density on a bond between two like atoms of a non-metal or metalloid to those atoms.", "Electrons between the atoms, as in an electride, count as an atom's unless the density has a maximum there."], "caution": "The crystal's structure or ground state is in some doubt; see the notes after the results.", "structure": {"cell": {"a": 4.057, "b": 17.359, "c": 4.068}, "sites": [["Y", "4c", 0, 0.0999, 0.25], ["Pd", "4c", 0, 0.3272, 0.25], ["Si", "4c", 0, 0.4645, 0.25], ["Si", "4c", 0, 0.7496, 0.25]], "relaxed_in": "r²SCAN", "starting_structure": "a calculated one from the Alexandria database"}, "values": {"mean_charges_e": {"Y": 1.73, "Pd": -1.42, "Si": -0.16}, "charges_of_unlike_sites_e": {"Si1": -0.73, "Si2": 0.42}, "mean_basin_volumes_Å3": {"Y": 15.4, "Pd": 21.0, "Si": 17.6}}, "ground_state": {"method": "r²SCAN", "program": "our DFT code", "energy_above_hull_meV_per_atom": 41, "magnetic_order": "none"}, "notes_on_the_results": {"notes": ["The remaining notes are on the crystal's structure and ground state.", "The crystal lies 41 meV per atom above another structure of this formula, one built by analogy with a form of LiCeSi₂, in space group Pnma."]}, "run_times": {"this_property": ["Our DFT code, r²SCAN single point with Bader charges (8 atoms, 576 k-points): 31 s on 4 vCPUs (Intel Xeon)."]}}